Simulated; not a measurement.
{"formula": "NdNpO4", "space_group": "R-3m", "property": "effective masses", "method": {"name": "r²SCAN without spin–orbit coupling or phonons, as the bare bands' conductivity masses, averaged over each edge's carriers at 300 K", "program": "Our DFT code and BoltzTraP2 26.3.1 (and our DFT code for the ground state's spin–orbit coupling)", "known_error": "We have no test on magnets or on bands as narrow as its electrons', whose masses depend strongly on the functional, and whose real carriers often hop as small polarons."}, "notes": ["A carrier's mass is the harmonic mean over directions.", "The distance to the next band is the least at one k-point, among the states within 0.1 eV of the edge.", "The masses are averaged over magnetic domains.", "A density-of-states mass is that of one band with both spins which would hold as many carriers.", "Real 4f levels, which are left out, can lie within the gap, and then take the place of a band edge.", "The moments are held in their order, which a real crystal may have lost at 300 K. Another order, even of nearly the same energy, can halve or double a heavy mass.", "In reality an actinide's 5f bands are much changed by spin–orbit coupling and by correlation, which are left out, so the figures for any edge that is made of them are only a rough guide.", "Coordinates of k are in the reciprocal axes of the conventional cell.", "The remaining notes are on the crystal's structure and ground state.", "Nd is calculated as trivalent, with its 4f electrons held in the core, so their moment and levels are left out. Its PAW file is pslibrary's, regenerated with an added f projector that was set by agreement with VASP.", "A partly filled 5f shell has several states in r²SCAN, and a calculation can end in one that is up to 0.1 eV per atom above the lowest, with another gap and another ranking of the magnetic orders.", "The ground state's moments on neptunium are the spins alone, without the orbital moments that spin–orbit coupling brings. The real moments on neptunium, and their order, may be quite different, or they may vanish.", "r²SCAN puts the filled 5f levels of neptunium too high and the empty ones too low, so the real gap may be much wider than r²SCAN's, as it was by 1.5 to 2 eV in our tests of three dioxides.", "With spin–orbit coupling a gap in r²SCAN is usually too narrow, so it needn't be nearer the real one than the gap without.", "r²SCAN can choose the wrong magnetic order, or give one to a crystal that really has none."], "caution": "Some of these results are doubtful; see the notes after them.", "values": {"electron_mass_mₑ": 6.6, "electron_masses_by_direction_mₑ": null, "electron_density_of_states_mass_mₑ": 4.4, "effective_density_of_conduction_states_at_300_K_per_cm3": 2.3e+20, "conduction_bottom_at": "zone-boundary point k = (0, 0, 1.5)", "distance_to_the_next_conduction_band_of_its_spin_eV": 0.15, "distance_to_the_conduction_bottom_of_the_other_spin_eV": 0.67, "hole_mass_mₑ": 2.0, "hole_masses_by_direction_mₑ": null, "hole_density_of_states_mass_mₑ": 1.3, "effective_density_of_valence_states_at_300_K_per_cm3": 3.8e+19, "valence_top_at": "Γ", "distance_to_the_next_valence_band_of_its_spin_eV": 0.52, "distance_to_the_valence_top_of_the_other_spin_eV": 1.73}, "structure": {"cell": {"a": 3.91, "c": 18.325}, "sites": [["Nd", "3a", 0, 0, 0], ["Np", "3b", 0, 0, 0.5], ["O", "6c", 0, 0, 0.1345], ["O", "6c", 0, 0, 0.3844]], "relaxed_in": "r²SCAN", "starting_structure": "a calculated one from the Open Quantum Materials Database"}, "ground_state": {"method": "r²SCAN", "program": "Our DFT code, and our DFT code for spin–orbit coupling", "energy_above_hull_meV_per_atom": 0, "magnetic_order_without_4f_moments": "ferromagnetic", "kind_of_order_is_decided_in_this_method": false}, "notes_on_the_results": {"notes": ["HSE06 puts the conduction bottom at zone-boundary point k = (0.5, 0, 0.5), so the electrons' masses may differ from these.", "The gap of these bands, 0.52 eV, is well under HSE06's, 2.34, so their edges may be other states than the real ones, or have other shapes.", "The remaining notes are on the crystal's structure and ground state.", "Learned potentials relaxed some other structures of this formula and put them higher, and DFT didn't calculate them, so one may still be lower.", "The gap depends on the magnetic order: on the k-points of the final runs in r²SCAN, an order with opposed spins at +5.7 meV per Np has a gap about 0.5 eV wider than the given order's.", "A distortion to a lower symmetry strains the crystal by up to 1.5% and shifts atoms by up to 0.02 Å, which is averaged out in the structure that is given.", "The earlier builds can't add it with PAW files that hold 4f electrons in the core. The runs started from the ground state's moments, but not from its filling of the f orbitals, and may have ended in another. The two runs' gaps are 0.49 eV with the coupling and 0.61 eV without it, and the gap that is given adds that change to the ground state's own. The run with the coupling was started afresh, and also from the state without it. They ended up to 5.9 meV per atom apart, and the lowest is given, though there may be lower states. The spins' common axis was held where it started, and another may be lower in energy."]}, "run_times": {"this_property": ["Our DFT code, r²SCAN single point with band energies, 4 runs (6 atoms, 500 k-points, spin-polarised): from 20 s (bands at 296 k-points) to 56 s (bands at 320 k-points) on 16 vCPUs, summing to 2.8 min.", "BoltzTraP2, band interpolation and Boltzmann transport (6 atoms, 3 bands, 642 irreducible k-points): 11 s on 4 vCPUs (AMD EPYC).", "Together these used 45 vCPU-minutes."]}}